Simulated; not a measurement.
{"formula": "La2ScZrPt2", "space_group": "Ibam", "property": "plasma frequency and Fermi velocity", "method": {"name": "r²SCAN", "program": "The DFT code and BoltzTraP2 26.3.1", "known_error": "In our tests on 28 metals, its plasma frequencies missed the measured ones by 13% in the median and were mostly too high, most of all in the magnets Fe and FeSn, at 1.7 and 2.6 times the measured."}, "notes": ["BoltzTraP2 interpolated the bands from 6717 irreducible k-points. The sums over the Fermi surface are at 300 K, without spin–orbit coupling. The plasma frequency is Drude's, unscreened. All electrons are taken to have one mean free path λ, which isn't calculated. Correlations that make electrons heavier are left out."], "values": {"plasma_frequency_eV": 3.44, "rms_fermi_velocity_1e5_m_per_s": 3.58, "resistivity_times_mean_free_path_1e-16_ohm_m2": 16.1, "lowest_plasma_frequency_eV": 3.2, "highest_plasma_frequency_eV": 3.72, "resistivity_times_mean_free_path_along_best_axis_1e-16_ohm_m2": 14.4, "resistivity_times_mean_free_path_along_worst_axis_1e-16_ohm_m2": 17.7}, "structure": {"cell": {"a": 6.669, "b": 13.692, "c": 6.672}, "sites": [["La", "8j", 0.245, 0.1894, 0], ["Sc", "4a", 0, 0, 0.25], ["Zr", "4b", 0.5, 0, 0.25], ["Pt", "8j", 0.2448, 0.4003, 0]], "relaxed_in": "r²SCAN", "starting_structure": "a calculated one from the Alexandria database"}, "ground_state": {"method": "r²SCAN", "program": "dft", "energy_above_hull_meV_per_atom": 0, "magnetic_order": "none"}, "notes_on_the_results": {"notes": ["The plasma frequency is 3.72 eV along b, 3.37 along c and 3.20 along a, with a root mean square of 3.44. On their own k-mesh, these sums have 0.90 states per eV and atom at the Fermi level.", "The resistivity times λ is 14.4 × 10⁻¹⁶ Ω m² along b, 16.5 along c and 17.7 along a, with a harmonic mean of 16.1."]}, "run_times": {"this_property": ["r²SCAN single point with band energies, 17 runs (12 atoms, 147 k-points): from 14 s (bands at 48 k-points) to 89 s (bands at 1,119 k-points) on 16 vCPUs (AMD EPYC), summing to 16 min.", "BoltzTraP2, band interpolation and Boltzmann transport, 5 runs (12 atoms, 8 bands): from 3 s (48 irreducible k-points) to 29 s (2,226 irreducible k-points) on 4 vCPUs (AMD EPYC), summing to 47 s.", "BoltzTraP2, band interpolation and Boltzmann transport (12 atoms, 8 bands, 6,717 irreducible k-points): 3.6 min on 32 vCPUs (AMD EPYC).", "Together these used 6.2 vCPU-hours."]}}